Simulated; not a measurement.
{"formula": "Na3PbF7", "space_group": "Cm", "property": "refractive index and optical absorption", "method": {"name": "r²SCAN by independent particles, moved to HSE06's gap, without excitons, local fields, phonons or spin–orbit coupling", "program": "dft", "known_error": "In our tests on 54 crystals with direct gaps over 1.2 eV, it missed the refractive index measured below the gap by 3% on average, while Abbe numbers were about a quarter too high, and absorption near the edge was often only half the measured."}, "notes": ["If p, d or f levels of Pb form a band edge, spin–orbit coupling mixes them, which can brighten a weak or forbidden transition, though not one that parity forbids, and can shrink the spread between polarisations.", "The onsets rest on HSE06's gap, which is too narrow in such halides, and leave out excitons, which lower a real edge and so take back part of that error. In our tests on five, that gap lay from 1.5 eV under the measured edge of absorption to 0.3 above it.", "The remaining notes are on the crystal's structure and ground state.", "The gap of a halide in r²SCAN is typically 25 to 35% too narrow, by our tests."], "structure": {"cell": {"a": 7.723, "b": 7.667, "c": 6.331, "beta": 124.54}, "sites": [["Na", "2a", 0, 0, 0], ["Na", "4b", 0.016, 0.2702, 0.5504], ["Pb", "2a", 0.4622, 0, 0.0109], ["F", "2a", 0.1238, 0, 0.7481], ["F", "2a", 0.3557, 0, 0.2597], ["F", "2a", 0.6621, 0, 0.8785], ["F", "4b", 0.1596, 0.3119, 0.2881], ["F", "4b", 0.3783, 0.2347, 0.7957]], "relaxed_in": "r²SCAN", "starting_structure": "a calculated one from the Alexandria database"}, "values": {"refractive_index_at_long_wavelengths": 1.46, "electronic_permittivity": 2.12, "refractive_index_at_589_nm": 1.47, "refractive_index_at_589_nm_by_polarisation": {"along a": 1.46, "along b": 1.48, "perpendicular to the ab plane": 1.48}, "birefringence_at_long_wavelengths": 0.016, "birefringence_at_589_nm": 0.018, "abbe_number": 43, "onset_of_direct_absorption_at_1_per_μm_eV": 5.33, "onset_above_band_gap_eV": 0.32, "onset_of_direct_absorption_at_10_per_μm_eV": 5.79, "direct_absorption_at_589_nm_per_μm": 0, "efficiency_of_an_ideal_solar_cell_0.5_μm_thick_by_direct_absorption_percent": 0.0}, "ground_state": {"method": "r²SCAN", "program": "dft", "energy_above_hull_meV_per_atom": 3, "magnetic_order": "none"}, "notes_on_the_results": {"notes": ["Every transition is moved up by 1.43 eV, which makes the least direct gap 5.13 eV, as in HSE06. The band gap in HSE06 is 5.01 eV, and without phonons nothing is absorbed between the two.", "The transition across r²SCAN's least direct gap, at Γ, is forbidden or nearly so: its Kane energy 2|p|²/m is under 0.01 eV. The first transition at that point whose mean Kane energy is 1 eV or more lies 2.64 eV higher.", "Some polarisation reaches 1 per μm at 5.22 eV, and at 5.59 eV all of them do, a spread of 0.37 eV. The first polarisation lies at 45° from c and the last along b, 90° apart.", "Up to 12 eV, the mean ε₂, smoothed by 0.1 eV, has peaks of 1.7 at 6.3 eV, 4.1 at 8.6 eV and 0.72 at 11.0 eV."]}, "run_times": {"this_property": ["HSE06 single point with band energies (11 atoms, 32 k-points, bands at 3 k-points): 10 s on 16 vCPUs (AMD EPYC).", "r²SCAN single point with independent-particle optics (11 atoms, 5×5×5 k-mesh, 79 bands, k·p interpolation between the k-points): 41 s on 4 vCPUs (AMD EPYC).", "r²SCAN single point with independent-particle optics (11 atoms, 5×5×5 k-mesh, 1 k-point for the optics, 20 empty bands): 23 s on 4 vCPUs (AMD EPYC).", "Together these used 6.9 vCPU-minutes."]}}